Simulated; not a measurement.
{"material": "amorphous SiO₂/largely crystalline HfO₂ with an oxide layer of 75% Ba and 25% Tb", "family": "dipole layers between amorphous silica and largely crystalline hafnia", "design": {"dopant": "Tb", "codopant": "Ba", "share": 75}, "added_cations_1e14_per_cm2": {"Ba": 5.44, "Tb": 1.81}, "method": "Learned potentials made this structure. NEP89 quenched the two films, and PET-MAD relaxed them, and then, with every mass set to 25 u, melted the middle of the stack at 5000 K, held it at 3200 K for 4.5 ps, cooled it to 1400 K in 9 ps and then to 100 K, and relaxed it. r²SCAN in our DFT code at 500 eV (PAW, Γ point, dipole correction) then relaxed it for up to 12 steps, towards 0.12 eV/Å. Atoms tagged 0 stayed where the potentials put them, and those tagged 2 moved as one body. The undoped stacks' and crystalline oxides' values were calculated beforehand in our DFT code, with the same PAW files. A threshold shift is the vacuum step of a blank, which is the same stack with a layer of HfO₂, less this stack's. The learned potential is poor for open 4f shells, so it melted Y in place of Tb, and only the DFT relaxation tells the two apart. There Tb is trivalent, with its 4f electrons held in the core, so their levels are left out of the gap.", "check_against_measurements": "This method missed its check: for six elements, differences between mean shifts were 0.32 V off, where 0.25 was allowed and predicting no change gives 0.44. That supports a large change's direction, and not its size. The other quantities are unchecked. No measured shift was compared for Ba. No measured shift was compared for Tb.", "limits": "There is no silicon channel, gate metal or fixed charge, and the layer was put at the interface by hand. The potentials have no explicit long-range electrostatics. PET-MAD's energies favour large dipoles more than r²SCAN's do, so it probably exaggerates differences between layers. The slab's free faces can set its gap. The melt's height is fixed by an assumed volume for each oxide, which the added thickness mostly repeats.", "note": "This is one small glass. Its step scatters from glass to glass by 0.6 to 1.2 V, depending on the layer, so only the mean of many is a prediction. A state's shares are as our DFT code divides it among the atoms, and another division would give other shares.", "caution": "Some of these results are doubtful; see the notes after them.", "zero_of_the_shifts": "The blank only adds HfO₂ to HfO₂, which should shift nothing, yet its vacuum step lies 0.26 ± 0.05 V from that of the stack with no layer, for an unknown cause. So the zero of these shifts is unsure by about that much, and those from the blank were mostly more negative than the measured ones.", "threshold_shift_of_all_cells_V": {"mean": -1.059, "standard_error": 0.084, "cells": 127, "mean_from_the_stack_with_no_layer": -0.798}, "r2SCAN": {"vacuum_step_hafnia_less_silica_eV": 0.083, "slab_gap_eV": 3.935, "highest_filled_state_shares": {"O": 0.96, "Si": 0.0, "Hf": 0.04, "Ba": 0.0, "Tb": 0.0}, "lowest_empty_state_shares": {"O": 0.65, "Si": 0.1, "Hf": 0.02, "Ba": 0.22, "Tb": 0.0}, "threshold_shift_V": -1.254, "largest_force_left_eV_per_angstrom": 0.221, "dopants": {"Ba": {"effective_coordination_number": 4.61, "oxygen_bond_angstrom": 2.651, "share_of_its_oxygens_on_Si": 0.5, "share_of_its_oxygens_on_Hf": 0.68}, "Tb": {"effective_coordination_number": 5.16, "oxygen_bond_angstrom": 2.305, "share_of_its_oxygens_on_Si": 0.09, "share_of_its_oxygens_on_Hf": 0.91}}, "Si_O_Si_bridges": 44, "oxygens_on_one_Si": 8, "O_O_bonds": 0}, "structure_from_the_learned_potentials": {"cell_angstrom": [10.5, 10.5, 30.0], "elements": "O O O O O Si Si O O O O O O O Si O O Si O O O Si Si Si Si O O Si O O O Si O Si O O O O O O O Si O O O Si O Si O O Si Si O O Si O Si O O Si Si O O O Si O Si O O Si O Si Hf Hf Hf Hf Hf O O O O Hf O O Hf O Hf Hf Hf O O O O Hf O Hf O O O O O O O O O O O O O O O Hf Hf O Hf O Hf O O O Hf O Hf O O O O Hf O Hf O Hf Hf Hf O O O O O O O O O Hf Ba O Ba Ba O O Ba Ba Ba O O O O Tb Tb O O", "tags": "11101111001111100001111010001011000001101101100001000001001011000110000121212121212221212211122211122221221121121221221211112211111121221221221111111111111111111", "positions_angstrom": [[3.294, 1.153, 12.379], [2.471, 8.123, 10.92], [2.137, 4.756, 10.28], [6.349, 4.383, 5.944], [7.061, 8.919, 9.558], [3.524, 7.929, 12.22], [1.588, 3.819, 11.496], [5.001, 7.729, 11.517], [3.03, 7.819, 6.296], [0.044, 4.913, 8.674], [10.211, 0.268, 10.176], [7.967, 4.089, 12.072], [8.348, 9.886, 11.778], [5.74, 5.238, 11.696], [2.829, 1.394, 10.895], [4.617, 9.996, 6.465], [5.6, 1.878, 5.95], [1.66, 4.864, 8.731], [2.139, 3.711, 7.698], [2.97, 6.769, 13.132], [7.559, 7.333, 11.606], [6.378, 3.741, 11.802], [2.486, 9.062, 9.59], [7.954, 4.515, 6.208], [6.12, 6.66, 11.08], [3.749, 8.804, 8.645], [10.024, 2.492, 7.63], [2.183, 3.877, 6.078], [6.305, 2.894, 10.37], [4.959, 3.397, 8.024], [0.331, 10.242, 12.773], [9.236, 3.278, 11.546], [3.728, 3.622, 5.648], [8.817, 10.15, 6.344], [9.662, 0.844, 5.613], [1.021, 2.878, 5.482], [1.15, 9.013, 8.643], [5.799, 2.981, 13.049], [6.305, 6.481, 9.477], [2.187, 6.271, 8.136], [0.027, 4.237, 11.818], [1.835, 3.641, 14.419], [5.723, 0.973, 8.423], [9.552, 8.316, 10.056], [2.521, 0.07, 10.08], [6.803, 7.678, 8.495], [1.872, 5.429, 5.669], [10.202, 9.527, 9.127], [5.679, 7.827, 7.326], [3.018, 3.7, 15.552], [5.149, 3.364, 6.396], [10.038, 2.383, 6.002], [9.385, 9.998, 7.846], [8.171, 4.303, 7.824], [5.798, 0.552, 6.841], [3.922, 2.182, 10.025], [9.48, 3.697, 8.572], [8.848, 3.365, 5.462], [9.273, 1.798, 12.209], [4.233, 8.568, 7.131], [8.122, 8.618, 10.772], [9.11, 3.05, 9.967], [7.244, 10.468, 6.461], [8.555, 5.945, 5.692], [9.135, 7.288, 6.411], [1.485, 2.32, 10.907], [5.28, 2.356, 9.208], [8.223, 7.359, 7.77], [0.26, 7.228, 6.589], [1.817, 6.752, 6.624], [8.934, 8.699, 5.61], [9.776, 0.318, 11.74], [0.988, 1.332, 24.102], [4.708, 6.474, 18.478], [3.582, 3.082, 23.017], [7.076, 9.078, 19.021], [8.831, 6.582, 22.994], [5.219, 6.32, 16.639], [2.466, 4.831, 22.721], [6.224, 0.118, 20.036], [7.711, 4.833, 22.709], [4.611, 1.398, 19.851], [4.953, 3.086, 24.49], [7.395, 10.076, 24.527], [6.247, 1.331, 24.113], [8.708, 9.967, 20.836], [3.583, 6.584, 23.014], [9.995, 4.889, 20.03], [8.829, 10.082, 22.993], [2.14, 3.08, 24.538], [9.873, 1.825, 19.484], [1.013, 9.449, 20.137], [8.011, 0.846, 18.262], [6.248, 4.832, 24.11], [10.197, 3.082, 24.469], [0.992, 4.83, 24.104], [7.778, 2.661, 16.448], [2.722, 1.34, 18.937], [4.96, 1.842, 17.753], [4.992, 1.338, 22.532], [4.993, 8.332, 22.53], [7.396, 6.582, 24.525], [2.138, 6.582, 24.53], [3.596, 10.188, 20.837], [7.712, 8.332, 22.706], [10.24, 1.336, 22.512], [0.665, 6.634, 19.767], [6.329, 2.608, 20.262], [10.24, 8.336, 22.514], [1.166, 3.762, 20.417], [10.398, 4.412, 18.075], [6.249, 8.33, 24.109], [6.874, 4.511, 20.502], [7.396, 3.083, 24.527], [0.992, 8.333, 24.101], [3.329, 6.641, 20.87], [3.581, 10.085, 23.013], [4.952, 10.085, 24.485], [8.085, 4.578, 19.012], [2.137, 10.083, 24.534], [2.746, 8.505, 20.204], [5.107, 4.894, 19.696], [9.392, 2.72, 17.703], [1.398, 2.039, 14.383], [10.198, 6.583, 24.468], [4.952, 6.584, 24.49], [2.977, 5.197, 18.386], [6.565, 1.002, 16.856], [8.654, 3.274, 21.01], [9.907, 8.189, 20.265], [1.365, 9.219, 15.03], [2.937, 4.71, 20.264], [8.829, 3.083, 22.994], [8.006, 1.339, 20.284], [2.464, 1.334, 22.719], [10.24, 4.83, 22.516], [3.352, 8.06, 18.379], [2.467, 8.336, 22.72], [4.99, 4.837, 22.531], [8.807, 6.461, 20.889], [10.196, 10.088, 24.467], [7.711, 1.332, 22.715], [3.615, 2.901, 20.904], [2.228, 0.162, 13.925], [9.641, 0.005, 15.451], [6.88, 0.296, 15.046], [5.835, 0.466, 12.83], [4.329, 8.596, 15.732], [0.33, 1.741, 16.858], [3.546, 0.549, 15.377], [1.204, 6.216, 16.998], [0.566, 6.785, 13.058], [5.613, 4.14, 15.465], [3.685, 9.262, 13.125], [6.172, 9.53, 17.367], [6.122, 7.464, 19.474], [2.395, 3.976, 12.859], [1.24, 1.441, 20.482], [2.637, 1.886, 16.815], [0.759, 4.814, 14.725], [8.938, 8.419, 18.584]]}, "structure_after_r2SCAN": {"cell_angstrom": [10.5, 10.5, 30.0], "elements": "O O O O O Si Si O O O O O O O Si O O Si O O O Si Si Si Si O O Si O O O Si O Si O O O O O O O Si O O O Si O Si O O Si Si O O Si O Si O O Si Si O O O Si O Si O O Si O Si Hf Hf Hf Hf Hf O O O O Hf O O Hf O Hf Hf Hf O O O O Hf O Hf O O O O O O O O O O O O O O O Hf Hf O Hf O Hf O O O Hf O Hf O O O O Hf O Hf O Hf Hf Hf O O O O O O O O O Hf Ba O Ba Ba O O Ba Ba Ba O O O O Tb Tb O O", "tags": "11101111001111100001111010001011000001101101100001000001001011000110000121212121212221212211122211122221221121121221221211112211111121221221221111111111111111111", "positions_angstrom": [[3.167, 1.038, 12.433], [2.452, 8.099, 10.892], [2.138, 4.742, 10.283], [6.349, 4.383, 5.944], [7.045, 8.933, 9.531], [3.45, 7.822, 12.208], [1.585, 3.819, 11.52], [4.956, 7.682, 11.531], [3.03, 7.819, 6.296], [0.044, 4.913, 8.674], [10.188, 0.326, 10.092], [7.954, 4.058, 12.1], [8.296, 9.942, 11.706], [5.754, 5.204, 11.691], [2.807, 1.373, 10.935], [4.617, 9.996, 6.465], [5.6, 1.878, 5.95], [1.66, 4.864, 8.731], [2.139, 3.711, 7.698], [2.906, 6.624, 13.067], [7.517, 7.367, 11.603], [6.378, 3.696, 11.771], [2.484, 9.061, 9.592], [7.954, 4.515, 6.208], [6.097, 6.64, 11.087], [3.749, 8.804, 8.645], [10.024, 2.492, 7.63], [2.183, 3.877, 6.078], [6.356, 2.939, 10.294], [4.959, 3.397, 8.024], [0.281, 10.186, 12.629], [9.237, 3.295, 11.544], [3.728, 3.622, 5.648], [8.817, 10.15, 6.344], [9.662, 0.844, 5.613], [1.021, 2.878, 5.482], [1.15, 9.013, 8.643], [5.774, 2.838, 12.939], [6.301, 6.486, 9.479], [2.187, 6.271, 8.136], [0.021, 4.243, 11.823], [1.687, 3.39, 14.439], [5.723, 0.973, 8.423], [9.532, 8.34, 10.058], [2.533, 0.076, 10.056], [6.803, 7.678, 8.495], [1.872, 5.429, 5.669], [10.202, 9.527, 9.127], [5.679, 7.827, 7.326], [2.852, 3.281, 15.569], [5.149, 3.364, 6.396], [10.038, 2.383, 6.002], [9.385, 9.998, 7.846], [8.171, 4.303, 7.824], [5.798, 0.552, 6.841], [3.992, 2.135, 10.136], [9.48, 3.697, 8.572], [8.848, 3.365, 5.462], [9.27, 1.797, 12.187], [4.233, 8.568, 7.131], [8.093, 8.632, 10.754], [9.111, 3.062, 9.968], [7.244, 10.468, 6.461], [8.555, 5.945, 5.692], [9.135, 7.288, 6.411], [1.496, 2.334, 10.873], [5.282, 2.353, 9.218], [8.223, 7.359, 7.77], [0.26, 7.228, 6.589], [1.817, 6.752, 6.624], [8.934, 8.699, 5.61], [9.746, 0.33, 11.64], [0.634, 0.492, 24.253], [4.267, 5.717, 18.537], [3.228, 2.242, 23.168], [6.704, 8.394, 18.895], [8.477, 5.742, 23.145], [4.722, 5.726, 16.683], [2.112, 3.991, 22.872], [5.881, -0.69, 20.065], [7.357, 3.993, 22.86], [4.292, 0.602, 19.97], [4.599, 2.246, 24.642], [7.041, 9.236, 24.678], [5.893, 0.49, 24.264], [8.349, 9.172, 20.988], [3.229, 5.744, 23.165], [9.709, 4.088, 20.282], [8.475, 9.242, 23.144], [1.786, 2.24, 24.689], [9.576, 0.97, 19.622], [0.586, 8.656, 20.3], [7.625, 0.224, 18.369], [5.894, 3.992, 24.262], [9.844, 2.242, 24.62], [0.638, 3.99, 24.255], [7.605, 2.056, 16.523], [2.425, 0.608, 19.028], [4.689, 1.237, 17.907], [4.638, 0.498, 22.683], [4.639, 7.492, 22.681], [7.042, 5.742, 24.676], [1.784, 5.742, 24.682], [3.168, 9.362, 20.948], [7.358, 7.491, 22.857], [9.886, 0.495, 22.663], [0.319, 5.894, 20.031], [5.992, 1.8, 20.475], [9.886, 7.496, 22.665], [0.873, 2.956, 20.599], [10.131, 3.708, 18.335], [5.895, 7.49, 24.26], [6.564, 3.694, 20.634], [7.042, 2.243, 24.678], [0.638, 7.493, 24.252], [2.989, 5.804, 21.004], [3.227, 9.245, 23.164], [4.598, 9.245, 24.636], [7.792, 3.651, 19.137], [1.783, 9.243, 24.686], [2.286, 7.649, 20.39], [4.853, 4.187, 19.78], [9.057, 2.042, 17.955], [1.106, 1.849, 14.278], [9.845, 5.743, 24.619], [4.598, 5.744, 24.641], [2.618, 4.266, 18.498], [6.241, 0.46, 16.907], [8.355, 2.447, 21.161], [9.462, 7.413, 20.435], [1.178, 8.851, 14.745], [2.652, 3.869, 20.411], [8.475, 2.243, 23.145], [7.69, 0.535, 20.423], [2.11, 0.494, 22.87], [9.886, 3.99, 22.667], [2.817, 7.217, 18.526], [2.113, 7.496, 22.872], [4.636, 3.997, 22.682], [8.398, 5.609, 21.032], [9.842, 9.248, 24.618], [7.357, 0.492, 22.867], [3.308, 2.07, 21.05], [2.052, -0.06, 13.932], [9.235, 0.575, 14.886], [6.499, 0.131, 14.968], [5.653, 0.254, 12.717], [3.753, 8.114, 15.842], [0.033, 1.319, 16.886], [3.128, 0.208, 15.566], [0.768, 5.583, 17.296], [0.476, 6.787, 13.374], [5.383, 3.644, 15.432], [3.576, 9.128, 13.16], [5.889, 8.956, 17.2], [5.658, 6.864, 19.346], [2.333, 3.836, 12.926], [0.959, 0.565, 20.637], [2.318, 1.575, 17.049], [0.646, 4.573, 14.815], [8.55, 7.588, 18.72]]}, "notes_on_the_results": {"known_limit": "Where our DFT code holds a lanthanide's 4f shell in the core, it uses pslibrary's PAW files with an added f projector. That projector was set by agreement with VASP, so a repeat in VASP isn't wholly independent. "}, "run_times": ["melt and quench of 2 cells with the learned potential PET-MAD, 64 runs (161 atoms): 2,252 to 5,806 s each on 4 vCPUs (AMD EPYC, Intel Xeon).", "r²SCAN relaxation in our DFT code, 127 runs (161 atoms): 147 to 1,047 s each on 16 vCPUs (AMD EPYC, Intel Xeon).", "HSE06 single point in our DFT code, 4 runs (161 atoms): 501 to 868 s each on 16 vCPUs (AMD EPYC, Intel Xeon)."]}